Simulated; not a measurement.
{"formula": "ZnF2", "space_group": "Pa-3", "property": "effective masses", "method": {"name": "r²SCAN without spin–orbit coupling or phonons, as the bare bands' conductivity masses, averaged over each edge's carriers at 300 K", "program": "The DFT code and BoltzTraP2 26.3.1", "known_error": "We have no test on bands as narrow as its holes', whose masses depend strongly on the functional, and whose real carriers often hop as small polarons, while in our tests the electrons' masses of 12 semiconductors were 8% off HSE06's."}, "notes": ["The distance to the next band is the least at one k-point, among the states within 0.1 eV of the edge.", "The remaining notes are on the crystal's structure and ground state.", "The gap of a halide in r²SCAN is typically 25 to 35% too narrow, by our tests."], "caution": "The crystal's structure or ground state is in some doubt; see the notes after the results.", "structure": {"cell": {"a": 5.016}, "sites": [["Zn", "4a", 0, 0, 0], ["F", "8c", 0.3419, 0.3419, 0.3419]], "relaxed_in": "r²SCAN", "starting_structure": "a calculated one from the Alexandria database"}, "values": {"electron_mass_mₑ": 0.43, "electron_density_of_states_mass_mₑ": 0.43, "effective_density_of_conduction_states_at_300_K_per_cm3": 7e+18, "conduction_bottom_at": "Γ", "distance_to_the_next_conduction_band_eV": "over 5", "hole_mass_mₑ": 3.6, "hole_density_of_states_mass_mₑ": 7.1, "effective_density_of_valence_states_at_300_K_per_cm3": 4.7e+20, "valence_top_at": "Γ", "distance_to_the_next_valence_band_eV": 0.0}, "ground_state": {"method": "r²SCAN", "program": "dft", "energy_above_hull_meV_per_atom": 33, "magnetic_order": "none"}, "notes_on_the_results": {"notes": ["Electrons, whose edge lies at Γ: 0.43 mₑ in all directions. Their density-of-states mass, with all bands and valleys, is 0.43 mₑ. At the edge's own wavevector, the next band lies 5.53 eV higher. Among the states within 0.1 eV of the edge, that vertical distance falls to about 5.23 eV.", "Two bands meet at the valence top, to within 5 meV.", "The remaining notes are on the crystal's structure and ground state.", "The crystal lies 33 meV per atom above another structure of this formula, a measured one (COD 2103615) in space group P4_2/mnm."]}, "run_times": {"this_property": ["r²SCAN single point with band energies, 3 runs (12 atoms, 5×5×5 k-mesh): from 7 s (bands at 35 k-points) to 19 s (bands at 11 k-points) on 4 vCPUs, summing to 35 s.", "r²SCAN single point with band energies, 3 runs (12 atoms, 5×5×5 k-mesh): from 6 s (bands at 177 k-points) to 7 s (bands at 320 k-points) on 16 vCPUs (AMD EPYC), summing to 20 s.", "BoltzTraP2, band interpolation and Boltzmann transport (12 atoms, 6 bands, 277 irreducible k-points): 21 s on 4 vCPUs (AMD EPYC).", "Together these used 9.1 vCPU-minutes."]}}